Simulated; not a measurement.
{"formula": "Sr2GeO4", "space_group": "Pna2_1", "property": "point defect", "of": {"defect": "F on O's site", "site": ["O", "4a", 0.1364, 0.3313, 0.6134]}, "method": {"name": "r²SCAN supercell at one k-point, searched from several starting structures in PBEsol, corrected for its size, and set against HSE06's band edges", "program": "VASP 6.6.1, with our DFT code for the band edges and the permittivity, and pydefect 0.10.1 for the correction", "known_error": "Twenty donors' levels were 0.15 eV from measured ones on average, but the seven deeper than 0.1 eV were 0.4 off and the worst 1.4; formation energies were 0.5 eV off for Schottky and Frenkel pairs, nearly all in halides, and a like calculation of neutral oxygen vacancies was 0.8 eV off."}, "notes": ["The remaining notes are on the crystal's structure and ground state.", "The gap in r²SCAN is typically 20 to 30% too narrow, by our tests."], "caution": "Some of these results are doubtful; see the notes after them.", "structure": {"cell": {"a": 14.306, "b": 5.877, "c": 9.936}, "sites": [["Sr", "4a", 0.0442, 0.2237, 0], ["Sr", "4a", 0.1209, 0.203, 0.3672], ["Sr", "4a", 0.1286, 0.728, 0.7721], ["Sr", "4a", 0.2035, 0.7088, 0.142], ["Ge", "4a", 0.0207, 0.2723, 0.6536], ["Ge", "4a", 0.2355, 0.7188, 0.486], ["O", "4a", 0.005, 0.0458, 0.7651], ["O", "4a", 0.0301, 0.4782, 0.2221], ["O", "4a", 0.0433, 0.7865, 0.0051], ["O", "4a", 0.1232, 0.82, 0.5186], ["O", "4a", 0.1364, 0.3313, 0.6134], ["O", "4a", 0.2025, 0.1444, 0.135], ["O", "4a", 0.2038, 0.4652, 0.9305], ["O", "4a", 0.2478, 0.5074, 0.3624]], "relaxed_in": "r²SCAN", "starting_structure": "a calculated one from the Materials Project"}, "values": {"host_band_gap_eV": 5.47, "stable_charges": [1, -1], "transition_levels": [{"charges": "+1/-1", "above_valence_band_eV": 3.83, "below_conduction_band_eV": 1.64}], "formation_energy_with_fermi_level_at_valence_band_top_eV": {"+1": -2.18, "0": 2.27, "-1": 5.48}, "formation_energy_with_fermi_level_in_mid_gap_eV": 0.56, "growth_for_these_energies": {"favours_the_defect": "most", "chemical_potentials_from_elements_at_0_K_eV": {"F": -4.55, "O": -3.0}, "in_equilibrium_with": ["elemental Ge", "solid SrF₂ from the Materials Project"]}}, "ground_state": {"method": "r²SCAN", "program": "our DFT code", "energy_above_hull_meV_per_atom": 0, "magnetic_order": "none"}, "notes_on_the_results": {"notes": ["Charges from +1 to −1 were calculated, in a supercell of 112 atoms whose images lie 11.5 Å apart. There, at one mean-value k-point, away from Γ, VASP relaxed eleven defect structures with PBEsol, and then, with r²SCAN, the best at each charge that the defect held. A relaxation stops, often at its first step in the second functional, once it is predicted to gain under 4 meV more in the first or 8 meV in the second, and that gain is counted. One that runs out of steps may have up to 50 meV left. The size correction (after Kumagai and Oba) uses a static permittivity of 12.1 to 13.5 by axis. Of three sites it is on the one that is lowest at a charge of +1, by 0.17 and 0.39 eV in PBEsol. Its other charges were started only there, and on another site its levels may differ. Of the eight sites that O has, only three were calculated.", "Aligned by the mean electrostatic potential, HSE06's valence-band top lies 0.80 eV below r²SCAN's, and its conduction-band bottom 0.21 eV above r²SCAN's, whose gap is 4.46 eV with the supercell's settings. Unless it is said below, a deep level stays put while those edges move, so its depth changes by that edge's shift.", "The level (+1/−1) takes more than one electron at once (negative U), and there the charge 0 lies 0.61 eV higher.", "At a charge of +1, it has 1 Ge at 1.85 Å and 2 Sr at 2.54 to 2.64 Å, where O had 1 Ge at 1.74 Å and 2 Sr at 2.42 to 2.57 Å. At a charge of −1, it has 2 Ge at 2.24 to 2.62 Å, 4 Sr at 2.41 to 3.00 Å and 3 O at 2.50 to 2.71 Å, where O had 1 Ge at 1.74 Å and 2 Sr at 2.42 to 2.57 Å, and lies 2.1 Å off the site, and one O atom has moved 1.4 Å away from the defect's site.", "F₂ and O₂ are taken as no richer than at 1000 K and 1 bar, and all else is at 0 K. With the Fermi level less than 2.18 eV above the valence-band top its energy is below zero, so it would form until it had pushed the Fermi level back.", "At a charge of −1 it has moved so far that it is really an interstitial beside a vacancy. Only the nearest neighbours are listed, so longer bonds may be left out. HSE06 often makes so wide a gap too narrow, by a few tenths of an eV or, in the widest, by over 2 eV, so levels may lie further from one edge or both than is given, and one just inside the true gap may be missed. The edges' error also passes into the formation energies of charged states, and of those with a shallow or localised carrier."]}, "run_times": {"this_property": ["Our DFT code, r²SCAN single point (56 atoms, 12 k-points): 36 s on 4 vCPUs (AMD EPYC).", "Our DFT code, HSE06 single point (56 atoms, 8 k-points): 2.8 min on 32 vCPUs (AMD EPYC).", "Our DFT code, r²SCAN single point with band energies (56 atoms, 30 k-points, bands at 4 k-points): 22 s on 16 vCPUs (AMD EPYC).", "Our DFT code, r²SCAN DFPT Γ-point phonons, permittivity and Born charges with their ground state (56 atoms, 12 k-points, further k-points of its own for the field's response): 6.8 min on 16 vCPUs (AMD EPYC).", "pydefect, finite-size charge corrections, 10 runs: 2 s each on 4 vCPUs, summing to 20 s.", "Its runs, timed or not, include those on the perfect crystal, and any on an element, but not those behind its hull of competing phases."]}}